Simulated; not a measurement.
{"formula": "Sr2SnAsP", "space_group": "P2_1/m", "property": "effective masses", "method": {"name": "r²SCAN+rVV10 without spin–orbit coupling or phonons, as the bare bands' conductivity masses, averaged over each edge's carriers at 300 K", "program": "The DFT code and BoltzTraP2 26.3.1", "known_error": "In our tests against HSE06 with spin–orbit coupling, r²SCAN's mean masses were 8% off for the electrons of 12 semiconductors and 13% off for the holes of nine, which were mostly too light."}, "notes": ["A carrier's mass is the harmonic mean over directions.", "The distance to the next band is the least at one k-point, among the states within 0.1 eV of the edge.", "Coordinates of k are in the reciprocal axes of the conventional cell."], "caution": "The crystal's structure or ground state is in some doubt; see the notes after the results.", "values": {"electron_mass_mₑ": 0.3, "electron_masses_by_direction_mₑ": {"along b": 0.14, "along c": 0.49, "normal to the bc plane": 1.4}, "electron_density_of_states_mass_mₑ": 0.46, "effective_density_of_conduction_states_at_300_K_per_cm3": 7.9e+18, "conduction_bottom_at": "zone-boundary point k = (0.5, 0, 0)", "distance_to_the_next_conduction_band_eV": 0.47, "hole_mass_mₑ": 1.0, "hole_masses_by_direction_mₑ": {"at 9° from c": 0.56, "along b": 1.4, "at 9° from the normal to the bc plane": 2.4}, "hole_density_of_states_mass_mₑ": 1.4, "effective_density_of_valence_states_at_300_K_per_cm3": 3.9e+19, "valence_top_at": "zone-boundary point k = (0.5, 0, −0.5)", "distance_to_the_next_valence_band_eV": 0.51}, "structure": {"cell": {"a": 6.763, "b": 4.283, "c": 10.916, "beta": 106.29}, "sites": [["Sr", "2e", 0.1838, 0.25, 0.3844], ["Sr", "2e", 0.7771, 0.25, 0.0197], ["Sn", "2e", 0.334, 0.25, 0.7642], ["As", "2e", 0.6866, 0.25, 0.391], ["P", "2e", 0.977, 0.25, 0.8144]], "relaxed_in": "r²SCAN+rVV10", "starting_structure": "a calculated one from the Alexandria database"}, "ground_state": {"method": "r²SCAN+rVV10", "program": "dft", "energy_above_hull_meV_per_atom": 85, "magnetic_order": "none"}, "notes_on_the_results": {"notes": ["The remaining notes are on the crystal's structure and ground state.", "At its size, the gap in r²SCAN+rVV10 is typically 20 to 40% too narrow, by our tests, and can be under half the real one."]}, "run_times": {"this_property": ["r²SCAN+rVV10 single point with band energies, 6 runs (10 atoms, 80 k-points): from 10 s (bands at 176 k-points) to 15 s (bands at 256 k-points) on 16 vCPUs (AMD EPYC), summing to 74 s.", "BoltzTraP2, band interpolation and Boltzmann transport (10 atoms, 3 bands, 707 irreducible k-points): 21 s on 4 vCPUs (AMD EPYC).", "Together these used 21 vCPU-minutes."]}}